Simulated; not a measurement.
{"formula": "NbCoIr2", "space_group": "Amm2", "property": "altermagnetism and spin splitting", "method": {"name": "r²SCAN", "program": "dft", "known_error": "Its classing of a given order agreed with a second analysis for all 137 antiferromagnets in our tests, so it is as sure as the calculated order and structure."}, "notes": ["In the calculated order, spins are opposed in all of the Co–Co pairs at 2.69 Å and in none at 2.80 Å. The real crystal's pattern can be another.", "The values leave out spin–orbit coupling.", "The remaining notes are on the crystal's structure and ground state.", "r²SCAN puts the magnetic metals Cr, Fe and Co too low in energy beside many of their compounds, so one that has been made can seem unstable, most of all where that element is among its competing phases.", "r²SCAN can give a metal moments that are too large, or that the real one lacks, and can choose the wrong order."], "values": {"is_altermagnet": false, "largest_spin_moment_within_a_sphere_μB": 1.56, "best_other_order_less_best_altermagnet_meV_per_magnetic_atom": -52}, "structure": {"cell": {"a": 4.37, "b": 5.495, "c": 9.427}, "sites": [["Nb", "2a", 0, 0, 0], ["Nb", "2b", 0.5, 0, 0.3296], ["Co", "4d", 0, 0.2449, 0.7488], ["Ir", "2a", 0, 0, 0.5014], ["Ir", "2b", 0.5, 0, 0.8283], ["Ir", "4e", 0.5, 0.2461, 0.5875]], "relaxed_in": "r²SCAN", "starting_structure": "a calculated one from the Open Quantum Materials Database"}, "ground_state": {"method": "r²SCAN", "program": "dft", "energy_above_hull_meV_per_atom": 10, "magnetic_order": "antiferromagnetic"}, "notes_on_the_results": {"notes": ["It isn't an altermagnet, since a translation takes one spin's atoms to the other's, which makes the two spins' bands the same at every k-point. Of the orders that were searched, the best altermagnet lies 52 meV per Co higher. That compares the best order of each sort on the structure and k-points of the search's rougher runs, and so leaves out what each gains by relaxing."]}}